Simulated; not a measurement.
{"formula": "Cd3ZnS4", "space_group": "P-43m", "property": "surface energy and band edges", "of": {"face": "(3 3 1)", "terminations": ["S, with 3 S at 0.17 Å beneath it as cut", "Cd3Zn, with 3 S at 0.29 Å beneath it as cut"]}, "method": {"name": "r²SCAN on a slab", "program": "dft"}, "notes": ["The cut breaks 6.2 Cd–S (2.54 Å) and 2.1 Zn–S (2.36 Å) bonds per nm², for the two new faces together.", "The slab's two sides differ, so its energy and stress are their means, and any pair of numbers is in the order of the terminations.", "The slab is bare and stoichiometric. A learned potential (PET-OMat) chose its cut.", "The remaining notes are on the crystal's structure and ground state.", "The gap in r²SCAN is typically 20 to 30% too narrow, by our tests."], "caution": "Some of these results are doubtful; see the notes after them.", "values": {"mean_surface_energy_J_per_m2": null, "ionisation_energy_eV": null, "electron_affinity_eV": null}, "structure": {"cell": {"a": 5.753}, "sites": [["Cd", "3c", 0, 0.5, 0.5], ["Zn", "1a", 0, 0, 0], ["S", "4e", 0.2365, 0.2365, 0.2365]], "relaxed_in": "r²SCAN", "starting_structure": "a calculated one from the Materials Project", "slab": {"atoms": 96, "thickness_A": 15.8, "surface_cell": {"a": 8.14, "b": 18.19, "gamma": 77.1}}}, "ground_state": {"method": "r²SCAN", "program": "dft", "energy_above_hull_meV_per_atom": 13, "magnetic_order": "none"}, "notes_on_the_results": {"notes": ["As cut, the slab seems to have an electric field inside, from a polar cut or from charge that passes between its sides, and it wasn't relaxed. Another termination of this face needn't have one. Such a field tilts a slab's levels, and makes its energy depend on its thickness. So its figures are unreliable, and none is given as a value."], "on_the_method": {"known_error": "None applies, since it gives no value."}}, "run_times": {"this_property": ["The learned potential PET-OMat, first guess at the structure, which DFT may not use (8 atoms): 10 s on 4 vCPUs (Intel Xeon).", "The learned potential PET-OMat, screening and relaxations of candidate slabs, 4 runs (at most 128 atoms): from 37 s (1 face) to 4.2 min (9 faces) on 16 vCPUs, summing to 8.0 min.", "r²SCAN single point, 13 runs: from 13 s (16 atoms, 66 k-points) to 5.0 min (96 atoms, 21 k-points, cell with vacuum) on 16 vCPUs (AMD EPYC), summing to 27 min.", "r²SCAN single point, 10 runs: from 9 s (8 atoms, 72 k-points) to 78 s (8 atoms, 1,176 k-points) on 4 vCPUs, summing to 5.2 min.", "r²SCAN relaxation in a fixed cell, 2 runs (24 atoms, cell with vacuum, 4 steps): 24 s (6 k-points) and 43 s (9 k-points) on 4 vCPUs (Intel Xeon).", "r²SCAN relaxation in a fixed cell, 2 runs (cell with vacuum): 13 s (32 atoms, 9 k-points, 2 steps) and 21 s (40 atoms, 6 k-points, 4 steps) on 16 vCPUs (AMD EPYC).", "r²SCAN single point with band energies, 2 runs (cell with vacuum): 28 s (32 atoms, 16 k-points, bands at 20 k-points) and 50 s (40 atoms, 12 k-points, bands at 22 k-points) on 16 vCPUs (AMD EPYC).", "r²SCAN single point with band energies (8 atoms, 54 k-points, bands at 1 k-point): 6 s on 4 vCPUs (AMD EPYC).", "HSE06 single point, 3 runs: from 9 s (8 atoms, 54 k-points) to 53 s (24 atoms, 6 k-points, cell with vacuum) on 16 vCPUs (AMD EPYC), summing to 1.7 min.", "Together these used 11 vCPU-hours.", "These runs were for 6 cuts of its faces together."]}}